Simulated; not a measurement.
{"film": "amorphous In–Ga–Zn oxide (In:Ga:Zn = 4:1:1)", "defect": "an oxygen vacancy", "method": "Plane-wave PAW DFT in VASP 6.6.1, with the potentials In_d, Ga_d_GW, Zn, O and H, at 450 eV, in a periodic amorphous cell of about 72 metal atoms, made self-consistent at the one k-point (¼, ¼, ¼). Each run begins with a rough one in PBEsol, which in a charged cell gives a BRMIX warning, as it starts from neutral atoms. Every run is a single point at a structure that r²SCAN relaxed in our DFT code, in a cell that a learned potential had quenched. A defect's structure is a minimum from a search about one site. It needn't be the lowest there, nor its charge the stable one. The cell has one defect for about 100 O, and a uniform background cancels any charge. Its O are matched to the perfect film's by the least movement, which also names any vacant site, and a distance from the defect is from the nearest of that site and its H. r²SCAN and LAK are meta-GGAs, and HSE06 is a screened hybrid. A quadrupole coupling, as NMR sees it, is C_Q = eQV_zz/h, where V_zz is the largest principal value in size of the electric field gradient at the nucleus, with the atoms at rest and no spin. η is that tensor's asymmetry, from 0 to 1, and near 1 the sign of C_Q means little. Q is 2.85783 for ²H, −25.58 for ¹⁷O, 772 for ¹¹⁵In, 107 for ⁷¹Ga and 122 for ⁶⁷Zn, in mb (Pyykkö, Mol. Phys. 116, 1328, 2018), the last good to 8%. The cores are frozen, so their polarisation is left out. The atoms described are any H, any hydroxyl's O, the nearest metal to any H on metal and, where electrons are trapped, the nearby metal or pair of metals whose spheres gain most s electrons in r²SCAN. Beside an H, those must also match the metals that hold the electrons in our DFT code. If that leaves no O or no metal, the most changed one is added, which is that within 4 Å whose 1s level the defect moves most, up or down. In, Ga and Zn count as bonded to O within 2.65, 2.35 and 2.5 Å, and to H within 2.45, 2.2 and 2.25, and H to O within 1.3.", "film's_making": "The film is modelled by 7 cubic, periodic and stoichiometric cells of 174 atoms, with no surface and no hydrogen of their own. A learned potential cooled each from a melt, at 10 K/ps from 1,900 to 700 K, at no pressure. 1 more of this film's cells was dropped for beginning to crystallise. r²SCAN relaxed the cells to zero pressure, though a cube keeps a shear stress of about 1 GPa, and aged them: it put a vacancy (neutral, and +2) or a proton at each O, or a hydride beside each metal atom, relaxed, undid that and relaxed again, and kept any form that was over 0.04 eV lower with no O–O or metal–metal bond. A wider search can still find lower ones. A sputtered or ALD film isn't made so, and its structure may differ.", "known_errors": "Against PySCF's r²SCAN with all electrons in 11 small molecules, the gradients at In, Ga and Zn were on average 10 to 12% too small with the usual potentials, and 2 to 4% with semicore ones, which free the next s and p shells. With either they were about 4% too small at O, and 3% too large at H. In four cells of amorphous InGaZnO₄, semicore potentials raised In's by 10%, Ga's by 9% and Zn's by 4%. No value here is corrected for that. In five defects' cells with the usual potentials, a cutoff of 600 eV or four k-points moved an element's in r²SCAN by under 1% on average. No larger cell was tried, and no second code has repeated a film.", "lab_check": "Against seven measured couplings of Zn, Ga and O in crystalline oxides and hydroxides, r²SCAN's median miss was 20%, which misses our bar of 15%, LAK's 20% and HSE06's 18%. r²SCAN's were 20 to 26% too small at three Ga, 43% at the one Zn, and up to 17% too large at three O. With semicore potentials, which we tried afterwards, its median miss was 18%. We found none at In or H, or in a film.", "series": "Quadrupole couplings: oxygen vacancies in amorphous In–Ga–Zn oxide (In:Ga:Zn = 4:1:1)", "cell": {"name": "cell 6, site 173", "atoms_with_no_defect": "In48 Ga12 Zn12 O102", "side_Å": 13.17, "film's_density_g/cm³": 6.37}, "charge": "0", "metals_about_the_vacant_site_in_the_perfect_film": "In2Ga", "atoms_within_4_Å_of_the_defect_or_described_below,_by_their_numbers_in_this_cell,_xyz_in_Å": "the vacant site: 0.00 0.00 0.00; In 29: -0.35 -0.77 1.04; In 42: -0.07 1.85 -0.26; Ga 51: 0.47 -0.36 -2.49; O 114: 1.05 1.29 -1.96; O 97: -1.36 -2.48 -0.16; O 100: -1.36 -0.41 -2.60; O 152: 1.69 2.29 0.85; O 96: -1.95 2.02 -1.34; Zn 70: 2.90 0.83 0.77; O 166: 0.33 -0.02 3.14; O 79: 1.90 -1.44 -2.15; O 126: 0.47 -2.68 1.75; O 128: -2.75 0.01 1.75; O 104: 3.07 -1.08 0.97; In 23: -2.21 -2.46 -2.06; O 129: -0.69 3.86 0.30", "about_this_form": ["The perfect film here is a lower form of the cell, to which the search for this defect led."], "nuclei": [{"nucleus": "¹⁷O of atom 114", "is": "the most changed O within 4 Å", "neighbours_(and_how_many_O_each_metal_has)": "Ga at 1.82 Å (4 O), In at 2.08 Å (5 O), In at 2.11 Å (4 O)", "from_the_defect_Å": 2.57, "in_the_perfect_film": "Ga at 1.85 Å (4 O), In at 2.02 Å (5 O), In at 2.09 Å (5 O)", "moved_from_there_Å": 0.07, "in_the_perfect_film_in_r²SCAN": {"C_Q_MHz": 5.26, "η": 0.23}, "C_Q_MHz": {"r²SCAN": 5.83, "LAK": 5.44, "HSE06": 6.06}, "η": {"r²SCAN": 0.22, "LAK": 0.17, "HSE06": 0.23}}, {"nucleus": "¹¹⁵In of atom 29", "is": "a metal with a share of the trapped electrons", "neighbours": "O at 2.19, 2.32, 2.33 and 2.62 Å; nearest metal In at 2.94 Å", "from_the_defect_Å": 1.34, "in_the_perfect_film": "O at 2.04, 2.16, 2.19, 2.25, 2.30 and 2.54 Å; nearest metal Ga at 3.19 Å", "moved_from_there_Å": 0.72, "s_electrons_gained_in_r²SCAN": 0.24, "in_the_perfect_film_in_r²SCAN": {"C_Q_MHz": -124, "η": 0.96}, "C_Q_MHz": {"r²SCAN": -360, "LAK": -367, "HSE06": -380}, "η": {"r²SCAN": 0.94, "LAK": 0.89, "HSE06": 0.92}}, {"nucleus": "¹¹⁵In of atom 42", "is": "a metal with a share of the trapped electrons", "neighbours": "O at 2.11, 2.12, 2.17 and 2.17 Å; nearest metal In at 2.94 Å", "from_the_defect_Å": 1.87, "in_the_perfect_film": "O at 2.09, 2.10, 2.13, 2.15 and 2.16 Å; nearest metal Ga at 2.88 Å", "moved_from_there_Å": 0.3, "s_electrons_gained_in_r²SCAN": 0.05, "in_the_perfect_film_in_r²SCAN": {"C_Q_MHz": 315, "η": 0.04}, "C_Q_MHz": {"r²SCAN": 165, "LAK": 152, "HSE06": 174}, "η": {"r²SCAN": 0.63, "LAK": 0.65, "HSE06": 0.65}}], "other_atoms_within_4_Å": {"columns": "the atom (and its neighbours), its distance from the defect in Å, C_Q in MHz in the perfect film in r²SCAN, the same here in r²SCAN, LAK and HSE06, and η here in r²SCAN", "rows": ["Ga 51 (4 O) 2.56 10.6 28.2 28.4 29.2 0.52", "O 97 (In3) 2.83 5.00 4.79 4.38 5.14 0.60", "O 100 (In3Ga) 2.96 3.81 3.84 3.71 3.89 0.81", "O 152 (InZn2) 2.97 4.52 4.83 4.38 5.00 0.40", "O 96 (In3) 3.11 4.54 4.74 4.38 4.96 0.57", "Zn 70 (4 O) 3.11 -33.4 -28.5 -28.8 -30.4 0.41", "O 166 (InGaZn) 3.16 5.15 4.70 4.40 4.85 0.45", "O 79 (InGa2) 3.21 5.38 -4.87 4.61 -5.01 1.00", "O 126 (In2GaZn) 3.23 1.97 2.70 2.64 2.76 0.78", "O 128 (In3Ga) 3.26 2.20 -1.80 -1.76 -1.87 0.47", "O 104 (InZn2) 3.40 5.38 5.45 5.00 5.71 0.07", "In 23 (6 O) 3.90 157 200 198 210 0.38", "O 129 (In2Ga) 3.93 3.01 3.15 2.94 3.31 0.97"]}, "run_times": ["r²SCAN ground state, with core levels and field gradients, in VASP, 2 runs (173 to 174 atoms): 668 to 749 s each on 16 vCPUs (AMD EPYC, Intel Xeon).", "LAK ground state, with core levels and field gradients, in VASP (173 atoms): 540 s on 16 vCPUs (AMD EPYC).", "HSE06 ground state, with core levels and field gradients, in VASP (173 atoms): 4,066 s on 16 vCPUs (AMD EPYC)."]}